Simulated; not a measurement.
{"formula": "CuFe2O4", "space_group": "Imma", "property": "dielectric response", "method": {"name": "r²SCAN+U (U = 2.5 eV on Fe) finite displacements for the vibrations and the Born charges, by forces and Berry phases, and HSE06 perturbation theory for the electronic permittivity, at 0 K, in its magnetic order", "program": "dft", "known_error": "In our tests of this method on magnetic insulators in which HSE06 gave a value, most of them with a U, the electronic permittivity was typically 5% from the measured one (12 crystals, whose mean errors reached 10%), and the static one typically 7% (15, many measured at room temperature, whose mean errors reached 21%)."}, "notes": ["Perturbation theory here doesn't take r²SCAN with spin, so the electronic permittivity is HSE06's, on the same structure.", "The indices and the reflectance, at normal incidence, hold well below the gap and above the vibrations, and the polarisability is by Clausius and Mossotti's relation. A single permittivity is a mean over directions, and the single index and the reflectance follow from the mean electronic permittivity. The principal indices are listed lowest first, and the birefringence is their spread.", "Tensors have x along a and y in the plane of a and b, and a Born tensor is that of the atom at its site's listed position, with a row for each direction of the field. An element's sites are numbered in the structure's order.", "The listed frequencies are harmonic, at Γ and transverse, with each degenerate set given once. Stability away from Γ wasn't calculated.", "The remaining notes are on the crystal's structure and ground state.", "r²SCAN binds monovalent Cu in oxides too weakly against divalent Cu and the metal, by about 0.1 eV for each Cu atom in our test against measurement. So it makes Cu₂O unstable against CuO and Cu, though the real one is stable.", "r²SCAN+U can choose the wrong magnetic order, or give one to a crystal that really has none."], "caution": "Some of these results are doubtful; see the notes after them.", "values": {"static_permittivity": 14.6, "electronic_permittivity": 5.45, "ionic_permittivity": 9.15, "refractive_index": 2.34, "principal_refractive_indices": [2.241, 2.366, 2.396], "birefringence": 0.155, "reflectance_below_the_gap": 0.16, "electronic_polarisability_Å3_per_formula_unit": 10.6, "static_permittivity_tensor": [[12.4, 0, 0], [0, 15.9, 0], [0, 0, 15.5]], "electronic_permittivity_tensor": [[5.74, 0, 0], [0, 5.6, 0], [0, 0, 5.02]], "born_charges_e": [{"site": "Cu", "mean": 1.93, "tensor": [[2.42, 0, 0.09], [0, 1.94, 0], [0.17, 0, 1.43]]}, {"site": "Fe1", "mean": 3.93, "tensor": [[3.45, 0, 0], [0, 4.46, -0.02], [0, -0.61, 3.87]]}, {"site": "Fe2", "mean": 3.42, "tensor": [[3.65, 0, 0], [0, 3.42, 0], [0, 0, 3.18]]}, {"site": "O1", "mean": -2.13, "tensor": [[-1.66, 0, 0], [0, -2.49, 0.65], [0, 0.49, -2.23]]}, {"site": "O2", "mean": -2.51, "tensor": [[-3.1, 0, 0.82], [0, -2.42, 0], [0.9, 0, -2.01]]}], "infrared_active_frequencies_cm-1": [110, 137, 153, 155, 164, 210, 249, 275, 311, 329, 342, 375, 395, 397, 439, 459, 537, 550, 563, 680], "permittivity_that_each_adds": [0.02, 0.1, 0.1, 0.02, 0.05, 0.16, 0.17, 2.58, 0.32, 0.03, 2.38, 0.2, 0.05, 0.12, 0.77, 0.16, 0.57, 0.96, 0.37, 0.02], "other_optical_frequencies_cm-1": [157, 181, 200, 212, 213, 264, 303, 308, 313, 333, 405, 431, 467, 494, 500, 547, 563, 603, 698], "highest_polar_longitudinal_frequency_cm-1": 719}, "measured": ["Measured on CuFe2O4 (I41/amd): highest zone-centre phonon 696 cm⁻¹ (powder, nanostructure, Raman spectroscopy at room temperature).", "Measured on CuFe2O4 (I41/amd): static permittivity 8.65 (298 K, at 6.6 cm wavelength, slowly cooled).", "Measured on CuFe2O4 (phase not stated): static permittivity 11.1 (298 K, magnitude of complex permittivity, at 172.5 MHz).", "Measured on CuFe2O4 (phase not stated): static permittivity 11.1 (298 K, magnitude, at 172.5 MHz)."], "structure": {"cell": {"a": 5.76, "b": 5.819, "c": 8.852}, "sites": [["Cu", "4c", 0.25, 0.25, 0.25], ["Fe", "4a", 0, 0, 0], ["Fe", "4e", 0, 0.25, 0.6403], ["O", "8h", 0, 0.0194, 0.2352], ["O", "8i", 0.2361, 0.25, 0.9834]], "relaxed_in": "r²SCAN+U (U = 2.5 eV on Fe)", "starting_structure": "a calculated one from the Open Quantum Materials Database"}, "ground_state": {"method": "r²SCAN+U", "program": "dft", "energy_above_hull_meV_per_atom": 35, "magnetic_order": "ferrimagnetic"}, "notes_on_the_results": {"notes": ["Of the 9.15 that the ions add to the mean permittivity, 2.58 comes from the vibration at 275 cm⁻¹ (kinetic energy 64% O and 32% Fe), 2.38 from that at 342 cm⁻¹ (65% O and 34% Fe) and 0.96 from that at 550 cm⁻¹ (82% O and 17% Fe). The lowest vibration that adds 0.1 or more is at 137 cm⁻¹ (73% Fe and 20% Cu), and adds 0.10. The polar vibrations' mean frequency, weighted by what each adds and taken over inverse squares, is 318 cm⁻¹.", "The lowest optical vibration's kinetic energy is 79% Cu and 16% Fe, and the highest one's 99% O.", "Where the gap without exact exchange is narrow or closed, as it is here, HSE06's electronic permittivity can be far off.", "The structure's symmetry forbids piezoelectricity.", "For comparison, the crystal was relaxed again and calculated wholly in PBEsol, with a U of 7 eV on Cu and 3.5 eV on Fe. Its volume there is 0.6% smaller. Its gap on the k-mesh is then 1.18 eV. That gives a mean electronic permittivity of 7.58 and a static one of 17.6, with the lowest vibration at 105 cm⁻¹. That relaxation, and any run in PBEsol with phonons or Berry phases, count in this record's times, but not in its values.", "The remaining notes are on the crystal's structure and ground state.", "The crystal has moments on Cu, which has no U, and in our tests on such compounds the gap in r²SCAN+U was typically a third of HSE06's."]}, "run_times": {"this_property": ["r²SCAN+U finite-difference Γ-point phonons with their ground state (14 atoms, 144 k-points, spin-polarised): 1.8 min on 16 vCPUs (AMD EPYC).", "r²SCAN+U single point with Berry-phase polarisation, 16 runs (14 atoms, 7×7×7 k-mesh, spin-polarised): 16 to 50 s each on 16 vCPUs (AMD EPYC), summing to 8.5 min.", "HSE06 single point (14 atoms, 72 k-points, spin-polarised): 33 s on 16 vCPUs (AMD EPYC).", "HSE06 DFPT permittivity and Born charges with their ground state (14 atoms, 72 k-points, further k-points of its own for the field's response, spin-polarised): 2.6 min on 32 vCPUs (AMD EPYC).", "PBEsol+U single point, 5 runs (14 atoms, spin-polarised): from 8 s (48 k-points, light settings) to 21 s (245 k-points) on 4 vCPUs (AMD EPYC), summing to 59 s.", "PBEsol+U search for the lowest filling of the orbitals, 2 runs (14 atoms, 16 k-points, spin-polarised, light settings): 6 to 10 s each on 4 vCPUs (AMD EPYC).", "PBEsol+U relaxation (14 atoms, 72 k-points, spin-polarised, 6 steps): 23 s on 4 vCPUs (AMD EPYC).", "PBEsol+U single point with band energies (14 atoms, 245 k-points, bands at 94 k-points, spin-polarised): 14 s on 16 vCPUs (AMD EPYC).", "PBEsol+U single point with band energies, 2 runs (14 atoms, 245 k-points, spin-polarised): 22 s (bands at 11 k-points) and 23 s (bands at 12 k-points) on 4 vCPUs (AMD EPYC).", "PBEsol+U DFPT Γ-point phonons, permittivity and Born charges with their ground state (14 atoms, 5×5×5 k-mesh, further k-points of its own for the field's response, spin-polarised): 79 s on 16 vCPUs (AMD EPYC).", "Together these used 4.9 vCPU-hours."]}}